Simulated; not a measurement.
{"material": "amorphous Ge₂₂Se₅₃Te₂₅", "family": "infrared chalcogenide glasses", "design": {"base": "Se", "second": "Ge", "second_percent": 22, "third": "Te", "third_percent": 25, "fourth": null, "fourth_percent": 0}, "nominal_atomic_percent": {"Ge": 22.0, "Se": 53.0, "Te": 25.0}, "method": "A learned potential (a NEP) cooled 6 melts of about 100 atoms (starting temperature 1200 K) at 0.7 K/ps, under 0.3 GPa, and another, PET-MAD, annealed them. r²SCAN+rVV10 then relaxed each glass's atoms and volume at 0 K. The melts were cooled under a load, which was chosen to bring six trial glasses near their measured densities. So fast a quench leaves more disorder than a real glass has, and the composition may really crystallise or unmix. The cells were relaxed in r²SCAN+rVV10 at one k-point, without spin, first by VASP and then more tightly by our DFT code, which moved a cell's atoms by up to 1.19 Å. The density, the neighbours, the spectrum and HSE06's levels are our DFT code's, of the cells as it left them. The moduli, the formation energy and any dielectric constant are VASP's, of the cells as VASP had left them. A cell counts as relaxed if no force is over 0.15 eV/Å. A learned potential proposes how the ions follow a strain or a field, and directions in which it slides are pinned. That can leave one cell's modulus a fifth too high. The moduli are Voigt's averages, an upper bound. Neighbours are counted within 0.4 Å of the sum of their covalent radii but not across four-membered rings, and their means are over the atoms. The mean bond length averages each kind of bond's median. The formation energy is from the elements' crystals and molecules, whose runs had their own cutoff and k-meshes, with no correction. The electrons' responses are plain r²SCAN's. The spectrum is our DFT code's, of independent electrons on a 2×2×2 mesh, with the empty bands raised by HSE06's shift. Tauc's line is fitted where α is 100,000 to 400,000 per cm. The index is at 1550 nm, from that spectrum alone. The index leaves out the defects' absorption, below the Tauc gap or under 0.25 eV in r²SCAN. From that cut up to the foot of the range of Tauc's fit, or to 0.2 eV above the cut if that is higher, ε₂ is capped by a curve of Tauc's form, (1 − cut/E)², which is scaled to meet the spectrum there, so that ε₂ falls to zero with no step. That shape is a choice. The index's standard error holds the cut and the cap still. A nearly gapless cell's index can be a fifth from the others'. In plain r²SCAN the mean gap of the cells is 0.69 eV at Γ, but 0.62 eV on the spectrum's mesh, so a gap at Γ can overstate a cell's band gap.", "check_against_measurements": {"summary": "Against measurements on chalcogenide films and glasses, this method's mean error, and its root-mean-square error in a change, were: density 3% low and 4% (32 cases, and 1 with no value); Young's modulus 14% low and 20% (32 cases); index 7% high and 11% (18 cases); dielectric constant κ 4% high and 24% (8 cases, and 2 with no value); Tauc gap 22% low and 29% (27 cases). Over amorphous materials of all sorts, they were 1% high and 2% for 50 bond lengths, and 1% high and 13% for 53 coordination numbers. Between like materials the Tauc gap did no better than predicting no change. There were too few cases to judge dielectric constant κ. No formation energy or thermal conductivity was compared. The check didn't have the cap on the spectrum, or our DFT code's relaxation, spectra and levels, so the errors with those are untested.", "properties": {"density": {"bar": "met", "least_change_taken_as_resolved": "10%"}, "Young's modulus": {"bar": "missed, with an error in a change of 20%, against a bar of 13% and 44% for predicting no change", "least_change_taken_as_resolved": "22%"}, "refractive index": {"bar": "missed, with an error in a change of 11%, against a bar of 3.5% and 22% for predicting no change", "least_change_taken_as_resolved": "13%"}, "mean bond length": {"bar": "missed, with an error in a change of 2.7% among films, against a bar of 2% and 22% for predicting no change", "least_change_taken_as_resolved": "4%"}, "mean coordination number": {"bar": "missed, with an error in a change of 13% (15% among films), against a bar of 10% and 69% for predicting no change", "least_change_taken_as_resolved": "17%"}}, "failed": {"Tauc gap, between like materials": "an error in a change of 29%, against a bar of 9% and 24% for predicting no change"}}, "density_g_per_cm3": {"mean": 4.601, "standard_error": 0.028, "cells": 6}, "youngs_modulus_gpa": null, "refractive_index": {"mean": 2.826, "standard_error": 0.026, "cells": 6}, "static_dielectric_constant": {"mean": 11.133, "standard_error": 0.848, "cells": 3}, "tauc_gap_ev": {"mean": 1.214, "standard_error": 0.06, "cells": 6}, "mean_coordination": {"mean": 2.457, "standard_error": 0.01, "cells": 6}, "mean_bond_length_angstrom": {"mean": 2.462, "standard_error": 0.002, "cells": 6}, "formation_energy_ev_per_atom": {"mean": -0.098, "standard_error": 0.001, "cells": 6}, "reuss_lower_bound_on_youngs_modulus_gpa": null, "neighbours": {"Ge": {"Se": {"number": 3.598, "median_distance_angstrom": 2.379}, "Te": {"number": 0.379, "median_distance_angstrom": 2.615}}, "Se": {"Ge": {"number": 1.494, "median_distance_angstrom": 2.379}, "Se": {"number": 0.101, "median_distance_angstrom": 2.36}, "Te": {"number": 0.403, "median_distance_angstrom": 2.565}}, "Te": {"Ge": {"number": 0.333, "median_distance_angstrom": 2.615}, "Se": {"number": 0.853, "median_distance_angstrom": 2.565}, "Te": {"number": 0.893, "median_distance_angstrom": 2.763}}}, "spectrum": {"note": "Near and below the gap it includes the defect states that so fast a quench leaves. There one cell's transition can dominate, and so coarse a mesh can exaggerate it. Points that those lowest transitions dominate are left out.", "photon_energy_ev": [0.2, 1.2, 1.7, 2.2, 2.7, 3.2, 3.7, 4.2], "epsilon_2": [0.0, 0.522, 1.793, 4.542, 6.633, 7.829, 7.669, 6.813]}, "each_cells_hse06_gap_between_levels_at_gamma_ev": [1.513, 0.925, 0.718, 0.432, 1.377, 1.521], "hse06_shift_of_the_spectrum_ev": 0.47, "each_cells_refractive_index": [2.786, 2.932, 2.745, 2.852, 2.826, 2.815], "notes_on_the_results": {"why_null": "Values of youngs_modulus_gpa and reuss_lower_bound_on_youngs_modulus_gpa that aren't known to be sound are left out.", "remarks": ["Cell 4 gave no response to a field. As VASP had left it, its gap in r²SCAN is under 0.25 eV, which is too narrow for a finite field.", "HSE06's highest filled and lowest empty levels at Γ may be a defect's.", "HSE06's shift is how much further apart it puts the six levels on each side of the gap, on average, than r²SCAN does.", "Tauc's line is fitted to the cells' mean r²SCAN spectrum of independent electrons, raised by HSE06's shift, where α is 100,000 to 400,000 cm⁻¹.", "The cells that have a spectrum have a mean density of 4.601 g/cm³.", "The index depends on the place and the shape of its cut. With a linear ramp from 0.2 eV below the cut to 0.2 eV above it, in place of the cap, it would be 2.839."]}, "run_times": ["melt and quench on a learned NEP in LAMMPS, and an anneal on PET-MAD-S 1.6, 6 runs (100 atoms): 656 to 693 s each on 4 vCPUs (Intel Xeon).", "r²SCAN+rVV10 relaxation in our DFT code, 6 runs (100 atoms): 96 to 296 s each on 8 vCPUs (AMD EPYC).", "r²SCAN optical spectrum and HSE06 levels in our DFT code, 6 runs (100 atoms): 128 to 218 s each on 16 vCPUs (AMD EPYC, Intel Xeon)."]}